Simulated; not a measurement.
{"formula": "Ag2ScAlSe4", "space_group": "Pmn2_1", "property": "refractive index and optical absorption", "method": {"name": "r²SCAN+rVV10 by independent particles, moved to HSE06's gap, without excitons, local fields, phonons or spin–orbit coupling", "program": "dft", "known_error": "In our tests on 54 crystals with direct gaps over 1.2 eV, it missed the refractive index measured below the gap by 3% on average, while Abbe numbers were about a quarter too high, and absorption near the edge was often only half the measured."}, "notes": ["The onsets share the error of HSE06's gap. In our tests on 80 compounds of Cu or Ag, HSE06 missed the measured gap by 0.35 eV on average, and was usually too narrow.", "Coordinates of k are in the reciprocal axes of the conventional cell.", "The remaining notes are on the crystal's structure and ground state.", "r²SCAN+rVV10 puts Cu's and Ag's filled d levels too high, so such a compound's gap is typically 0.6 to 1.1 eV too narrow, and can close."], "values": {"refractive_index_at_long_wavelengths": 2.46, "electronic_permittivity": 6.07, "refractive_index_at_589_nm": 2.65, "refractive_index_at_589_nm_by_polarisation": {"along a": 2.59, "along b": 2.66, "along c": 2.71}, "birefringence_at_long_wavelengths": 0.086, "birefringence_at_589_nm": 0.118, "abbe_number": null, "onset_of_direct_absorption_at_1_per_μm_eV": 2.93, "onset_above_band_gap_eV": 0.27, "onset_of_direct_absorption_at_10_per_μm_eV": 3.35, "direct_absorption_at_589_nm_per_μm": 0, "efficiency_of_an_ideal_solar_cell_0.5_μm_thick_by_direct_absorption_percent": 4.8}, "structure": {"cell": {"a": 8.208, "b": 7.263, "c": 6.866}, "sites": [["Ag", "4b", 0.2415, 0.1945, 0], ["Sc", "2a", 0, 0.3391, 0.4634], ["Al", "2a", 0, 0.6769, 0.9739], ["Se", "2a", 0, 0.3761, 0.836], ["Se", "2a", 0, 0.6629, 0.3215], ["Se", "4b", 0.2382, 0.8423, 0.876]], "relaxed_in": "r²SCAN+rVV10", "starting_structure": "a calculated one from the Alexandria database"}, "ground_state": {"method": "r²SCAN+rVV10", "program": "dft", "energy_above_hull_meV_per_atom": 101, "magnetic_order": "none"}, "notes_on_the_results": {"notes": ["Every transition is moved up by 0.70 eV, which makes the least direct gap 2.70 eV, as in HSE06. The band gap in HSE06 is 2.66 eV, and without phonons nothing is absorbed between the two.", "The transition across r²SCAN+rVV10's least direct gap, at the zone-boundary point k = (0, 0.5, 0), is forbidden or nearly so: its Kane energy 2|p|²/m is under 0.01 eV. The first transition at that point whose mean Kane energy is 1 eV or more lies 1.25 eV higher.", "Some polarisation reaches 1 per μm at 2.88 eV, and at 3.10 eV all of them do, a spread of 0.22 eV. By axis, it is first reached at 2.88 eV along a, 3.10 eV along b and 3.07 eV along c.", "Up to 10 eV, the mean ε₂, smoothed by 0.1 eV, has peaks of 9.3 at 4.0 eV, 6.5 at 5.4 eV and 6.4 at 7.1 eV.", "The mean index rises by 0.1813 from 656 to 486 nm, for an Abbe number of 9.1, which doesn't count, since the crystal absorbs at or near those wavelengths.", "Sunlight (AM1.5G) offers 4.4 mA/cm² above the band gap of 2.66 eV, of which a film 500 nm thick on a mirror, with no reflection at its front, absorbs 2.2. With only the radiative loss of a perfect absorber with that gap, a film's efficiency would be 4.8%."]}, "run_times": {"this_property": ["HSE06 single point with band energies (16 atoms, 36 k-points, bands at 7 k-points): 54 s on 16 vCPUs (AMD EPYC).", "r²SCAN+rVV10 single point with independent-particle optics (16 atoms, 48 k-points, 24-point k-mesh for the optics, 201 bands, k·p interpolation between the k-points): 4.1 min on 4 vCPUs (AMD EPYC).", "r²SCAN+rVV10 single point with independent-particle optics (16 atoms, 48 k-points, 1 k-point for the optics, 39 empty bands): 68 s on 4 vCPUs (AMD EPYC).", "Together these used 35 vCPU-minutes."]}}